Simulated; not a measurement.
{"formula": "Mg30MnTiO32", "space_group": "P4/mmm", "property": "band gap", "method": {"name": "HSE06, without phonons or spin–orbit coupling", "program": "dft", "known_error": "In our tests on 44 magnetic insulators of 3d metals, HSE06 missed the measured gap, mostly an edge of absorption, by 0.7 eV on average, and was usually too wide."}, "notes": ["Whether the gap is direct is left open, since the calculated cell is nearly 32 copies of a smaller one, whose bands it folds together.", "HSE06 can hold up moments and open a false gap in a compound that is really a metal, as many with one d electron or a mixed valence are.", "The remaining notes are on the crystal's structure and ground state.", "r²SCAN+U can choose the wrong magnetic order, or give one to a crystal that really has none."], "caution": "The crystal's structure or ground state is in some doubt; see the notes after the results.", "structure": {"cell": {"a": 8.447, "c": 8.448}, "sites": [["Mg", "1a", 0, 0, 0], ["Mg", "1c", 0.5, 0.5, 0], ["Mg", "2e", 0, 0.5, 0.5], ["Mg", "2f", 0, 0.5, 0], ["Mg", "4j", 0.2499, 0.2499, 0], ["Mg", "4k", 0.2496, 0.2496, 0.5], ["Mg", "8s", 0.251, 0, 0.2488], ["Mg", "8t", 0.249, 0.5, 0.2488], ["Mn", "1b", 0, 0, 0.5], ["Ti", "1d", 0.5, 0.5, 0.5], ["O", "2g", 0, 0, 0.2432], ["O", "2h", 0.5, 0.5, 0.2424], ["O", "4i", 0, 0.5, 0.2483], ["O", "4l", 0.2506, 0, 0], ["O", "4m", 0.2558, 0, 0.5], ["O", "4n", 0.2492, 0.5, 0], ["O", "4o", 0.2439, 0.5, 0.5], ["O", "8r", 0.2499, 0.2499, 0.2503]], "relaxed_in": "r²SCAN+U (U = 1.7 eV on Mn and 1.4 eV on Ti)", "starting_structure": "a calculated one from the Materials Project"}, "values": {"band_gap_eV": 1.89, "gap_type": null, "least_direct_gap_eV": null, "sizes_of_the_largest_moments_within_atomic_spheres_μB": {"Mn": 4.21, "Ti": 1.33}}, "ground_state": {"method": "r²SCAN+U", "program": "dft", "energy_above_hull_meV_per_atom": 31, "band_gap_eV": 1.54, "magnetic_order": "ferrimagnetic", "kind_of_order_is_decided_in_this_method": false}, "notes_on_the_results": {"notes": ["The remaining notes are on the crystal's structure and ground state.", "The lowest calculated mixture of competing phases rests on the fitted energy of Mn, with which that metal's compounds are usually off by 0.1 eV for each of its atoms, and seldom by over 0.3. Alloys and other metal-rich compounds of Mn are left out in r²SCAN+U, and one of them might lower the mixture.", "The magnetic order is undecided, since the lowest states are too close to rank with confidence."]}, "run_times": {"this_property": ["HSE06 single point with band energies, 2 runs (64 atoms, 12 k-points, bands at 4 k-points, spin-polarised): 2.4 to 2.5 min each on 32 vCPUs (Intel Xeon).", "PBEsol+U single point, 2 runs (64 atoms, 4 k-points, spin-polarised): 19 to 21 s each on 4 vCPUs (AMD EPYC).", "PBEsol+U search for the lowest filling of the orbitals (64 atoms, 4 k-points, spin-polarised, light settings): 5.1 min on 16 vCPUs (Intel Xeon).", "Together these used 4.0 vCPU-hours."]}}